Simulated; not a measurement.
{"formula": "Mg2Ag5Au", "space_group": "Pbam", "property": "optical response and colour of a metal", "method": {"name": "r²SCAN", "program": "dft", "known_error": "In our tests on 21 metals, its reflectance near 633 nm missed the measured one by 4 percentage points in the median, but by 19 to 28 in copper, TiN and AuAl₂, and in an earlier test by 38 in VN."}, "notes": ["The spectrum is that of independent particles, without local fields or spin–orbit coupling. The free electrons' damping isn't calculated, but taken as 0.1 eV. The transitions between bands are smeared by 0.1 eV, and their lifetimes, which would smooth peaks and dips, are left out.", "A reflectance is a flat surface's at normal incidence, and the colour is that of its mirror reflection in daylight. They and ε are means over polarisations. The film is free-standing and has that mean ε, and the sunlight is AM1.5G. The sphere is far smaller than the wavelength, and a value for a range is a mean over photon energy. The dip is the lowest clear local minimum from 390 to 750 nm, and its place is only rough.", "r²SCAN puts the filled d bands of Ag too high, so any transitions from them begin too low, in a true metal by some tenths of an eV.", "The lowest plasmon is taken as the first energy at which ε₁ rises through zero with an ε₂ under 2, or under 5 if that zero is sharp. The strongest peak of energy loss can lie far higher."], "values": {"unscreened_plasma_energy_of_free_electrons_eV": 7.72, "least_unscreened_plasma_energy_over_polarisations_eV": 7.61, "polarisation_of_plasmon_and_onset": "none, as they are those of the mean ε", "lowest_plasmon_eV": 7.28, "interband_onset_eV": null, "reflectance_percent": {"450 nm": 71, "550 nm": 74, "633 nm": 90, "650 nm": 92}, "permittivity_at_633_nm": {"ε1": -15, "ε2": 3.2}, "dip_in_reflectance": {"wavelength_nm": 510, "reflectance_percent": 66}, "interband_ε2": {"0.5 eV": 72, "0.75 eV": 20, "1 eV": 8.5, "1.25 eV": 4.6, "1.5 eV": 2.8, "2 eV": 2.6, "3 eV": 3.9, "5 eV": 3.7}, "plasmonic_quality_−ε1/ε2_at_633_nm": 4.7, "colour_CIELAB": {"L*": 90, "a*": 9, "b*": 6, "C*": 11}, "sunlight_absorbed_by_an_opaque_piece_percent": 14, "daylight_through_a_10_nm_film_percent": 48, "width_of_hyperbolic_range_eV": 0.0, "absorption_of_a_small_sphere_in_water_um2_per_um3": {"400 to 700 nm": 28, "700 to 1350 nm": 0.73}, "mean_interband_ε2_from_800_to_2500_nm": 15}, "structure": {"cell": {"a": 5.833, "b": 11.682, "c": 4.091}, "sites": [["Mg", "4g", 0.2331, 0.3798, 0], ["Ag", "2b", 0, 0, 0.5], ["Ag", "4g", 0.2345, 0.1288, 0], ["Ag", "4h", 0.0152, 0.7498, 0.5], ["Au", "2d", 0, 0.5, 0.5]], "relaxed_in": "r²SCAN", "starting_structure": "a calculated one from the Alexandria database"}, "ground_state": {"method": "r²SCAN", "program": "dft", "energy_above_hull_meV_per_atom": 25, "magnetic_order": "none"}, "notes_on_the_results": {"notes": ["The free electrons' plasma energy is 7.72 eV (7.7 along a, 7.9 along b and 7.6 along c). With the transitions between bands, the lowest plasmon lies at 7.28 eV, where the mean ε₁ rises through zero and ε₂, with the free electrons' part, is 2.0. By axis, the lowest plasmons are: none under 8 eV (a zero at 7.32 eV is too damped) along a, 7.30 eV along b and 7.25 eV along c.", "Up to 8 eV, the mean ε₂ of the transitions between bands has a local peak of 6.8 at 2.5 eV. It is already over 1 at 0.3 eV, the lowest energy that is looked at, so no onset is given. A clear window, in which it stays under 1 just above the plasmon, is looked for only where the plasmon lies under 5 eV.", "The absorption of a small sphere of it in water has no strong, clear peak between 0.5 and 5 eV, but rises to 108 μm² per μm³ by 5 eV. The sphere's plasmon needs ε₁ near −3.5 and a small ε₂."]}, "run_times": {"this_property": ["r²SCAN single point with independent-particle optics (16 atoms, 216 k-points, 108-point k-mesh for the optics, 221 bands, k·p interpolation between the k-points): 7.1 min on 4 vCPUs (Intel Xeon)."]}}